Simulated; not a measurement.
{"formula": "AgSe6Br2", "space_group": "P-1", "property": "orbital make-up of the electronic states", "method": {"name": "r²SCAN+rVV10, with Löwdin's projections of the states", "program": "our DFT code", "known_error": "In our tests on 61 crystals, our DFT code and VASP agreed within 0.05 eV on a centre and 1 point on a share nine times in ten, but another choice of orbitals often changes a share by 10 to 60% of itself, and typically moves a centre by 0.1 eV, or by 0.3 for an early metal's d and 0.7 for a metal's p."}, "notes": ["Our DFT code projects the states on free atoms' orbitals, made orthogonal by Löwdin's method, and our own script averages over energy, so counts and shares are approximate.", "A shell's centre is the mean energy of the middle 80% of its filled states, over all its element's atoms, and its marks are the means around their 10% and 90% points. Its count includes its share of the bonds, so a formally empty shell has one too.", "Energies are from the Fermi level, and states are counted down to −12 eV, or −17 for Se 4p and Br 4p. A shell may have gaps between its marks, so its centre is a mean and needn't be a level. Weight in a distant band can pull a mark far out, and the centre too.", "Densities of states are of both spins, and are converged to about 5%, except beside narrow peaks and in dips. Those at the Fermi level are averaged over about 0.1 eV, so beside a steep edge they take in its tail.", "The rest of the states lies in shells that aren't named, such as most elements' outer s, or in no orbital, as between the atoms. Most metals' empty p shells aren't projected on, so their neighbours' counts and shares take in part of that weight.", "These states are calculated without spin–orbit coupling, which would split Br 4p and Se 4p."], "caution": "The crystal's structure or ground state is in some doubt; see the notes after the results.", "structure": {"cell": {"a": 4.192, "b": 7.777, "c": 7.995, "alpha": 68.14, "beta": 91.05, "gamma": 83.61}, "sites": [["Ag", "1a", 0, 0, 0], ["Se", "2i", 0.0985, 0.5194, 0.7675], ["Se", "2i", 0.146, 0.2221, 0.4826], ["Se", "2i", 0.1594, 0.7089, 0.2973], ["Br", "2i", 0.4589, 0.841, 0.8606]], "relaxed_in": "r²SCAN+rVV10", "starting_structure": "a calculated one, made by putting other elements into a structure from the Materials Project or the Crystallography Open Database and relaxing it with the learned potential PET-OMat"}, "values": {"filled_shells": {"Ag 4d": {"electrons_per_atom": 9.7, "centre_eV": -3.82, "lower_mark_eV": -5.0, "upper_mark_eV": -2.1}, "Se 4p": {"electrons_per_atom": 4.0, "centre_eV": null, "lower_mark_eV": null, "upper_mark_eV": -0.7}, "Br 4p": {"electrons_per_atom": 5.5, "centre_eV": -2.22, "lower_mark_eV": -4.4, "upper_mark_eV": -0.9}}, "states_at_the_fermi_level_per_eV_per_atom": 0.14, "mean_states_per_eV_per_atom_in_ranges_from_the_fermi_level": {"−1.5 to 0 eV": 0.73, "−0.3 to 0 eV": 0.53, "0 to 0.3 eV": 0.33, "0 to 1.5 eV": 0.077}, "shares_at_the_fermi_level_percent": {"Se 4p": 56, "Br 4p": 24, "Ag 4d": 17, "the rest": 3}, "states_at_the_fermi_level_per_eV_per_atom_of_its_element": {"Ag 4d": 0.21, "Se 4p": 0.12, "Br 4p": 0.15}}, "ground_state": {"method": "r²SCAN+rVV10", "program": "our DFT code", "energy_above_hull_meV_per_atom": 15, "magnetic_order": "antiferromagnetic"}, "notes_on_the_results": {"notes": ["Part of Se 4p lies far down, among the s bands, which pull its lower mark down to −7.4 eV, and can pull its centre too, which comes out at −3.31 eV, so neither is given as a value.", "Within 1.5 eV of the Fermi level the density of states, per eV and atom and averaged over about 0.1 eV, is highest (1.14) at the lower end of that range. Unaveraged, it is under 0.002, as in a gap or a very light band, from about +0.43 to +1.38 eV.", "The remaining notes are on the crystal's structure and ground state.", "Only some starts reach its moments, and DFT often gives such a metal moments that the real one lacks, so this one's may not be real.", "The ground state's bands, in r²SCAN+rVV10, touch or overlap only slightly, and that functional can close a real gap."]}, "run_times": {"this_property": ["Our DFT code, r²SCAN+rVV10 single point with density of states (18 atoms, 135 k-points, 720-point k-mesh for the density of states, spin-polarised): 6.1 min on 16 vCPUs (Intel Xeon)."]}}